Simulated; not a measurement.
{"formula": "Sb2O2Se", "space_group": "I4/mmm", "property": "relaxed structure and formation energy", "method": {"name": "r²SCAN", "program": "our DFT code", "known_error": "On oxides and halides in our tests, it missed measured formation enthalpies by 0.07 eV per atom and volumes by 1% on average. Its competing phases and elements may have used any of our builds. Put on one zero, their energies agreed within 0.13 meV per atom in nine of ten, but about one magnetic run in fifty ended in another state."}, "notes": ["A learned potential took the relaxation's first steps, and DFT finished it. No distortion of lower symmetry was looked for, except any that an order of spins or orbitals brings, so the crystal may be unstable against one.", "The values with spin–orbit coupling rest on a further run, with no atom moved. All the others leave it out. In our tests on six compounds, our DFT code and VASP differed by 0.01 eV per atom on average in the coupling's effect on the formation energy.", "The hull is built from a list of measured and predicted phases of these elements, in the same method. Most of those were relaxed by a learned potential and then loosely by DFT, which in a few left the potential's cell as it was.", "The formation energy is relative to rhombohedral Sb, O₂ molecules and trigonal Se.", "Our list of phases has no other structure of this formula, so none was compared."], "caution": "Some of these results are doubtful; see the notes after them.", "structure": {"cell": {"a": 3.783, "c": 11.847}, "sites": [["Sb", "4e", 0, 0, 0.3529], ["O", "4d", 0, 0.5, 0.25], ["Se", "2a", 0, 0, 0]], "relaxed_in": "r²SCAN", "before_relaxation": {"source": "a guess, made by putting other elements into another crystal's structure, and relaxing or resizing it with learned potentials", "space_group": "I4/mmm", "cell": {"a": 3.771, "c": 11.915}, "sites": [["Sb", "4e", 0, 0, 0.3534], ["O", "4d", 0, 0.5, 0.25], ["Se", "2a", 0, 0, 0]]}}, "values": {"formation_energy_eV_per_atom": -0.873, "energy_above_hull_meV_per_atom": 160, "cohesive_energy_eV_per_atom": 3.53, "band_gap_eV": 0.29, "gap_is_direct": false, "least_direct_gap_eV": 1.24, "density_g_per_cm3": 6.94, "volume_Å3_per_atom": 16.96, "magnetic_order": "none", "formation_energy_with_spin_orbit_eV_per_atom": -0.855, "band_gap_with_spin_orbit_eV": 0.24, "least_direct_gap_with_spin_orbit_eV": 1.19, "dimensions_of_bonding": 3, "is_polar": false, "nearest_neighbours_Å": {"Sb–O": 2.25, "Sb–Se": 3.19}, "neighbours": {"Sb": "4 O at 2.25 Å and 4 Se at 3.19 Å", "O": "4 Sb at 2.25 Å", "Se": "8 Sb at 3.19 Å"}, "shortest_distances_of_other_pairs_Å": {"Sb–Sb": 3.48}, "lowest_mixture_of_other_formulas": [{"formula": "Sb2O3", "space_group": "Fd-3m", "share_of_atoms": 0.667, "formation_energy_eV_per_atom": -1.406, "structure_is_from": "the Materials Project"}, {"formula": "Sb2Se3", "space_group": "Pnma", "share_of_atoms": 0.333, "formation_energy_eV_per_atom": -0.287, "structure_is_from": "the Materials Project"}], "energy_above_that_mixture_meV_per_atom": 160}, "notes_on_the_results": {"notes": ["With a gap as narrow as this crystal's, r²SCAN can put the wrong valley lowest, as it does in Ge.", "Through its 4 O and 4 Se, Sb shares faces with 5 Sb, edges with 8 Sb, and corners with 8 Sb.", "The relaxed crystal is itself among the listed phases, one built by analogy with a form of Bi₂O₂Se.", "No moments survive from a start with parallel spins.", "The band gap is indirect, from the zone-boundary point k = (0.5, 0, 0.5) to Γ. The least direct gap lies at a point near k = (0.24, 0.24, 0.02). Here k is in the reciprocal axes of the conventional cell.", "In r²SCAN, a gap as narrow as this crystal's is often half the real one, or less."]}, "run_times": {"relaxation_and_ground_state": ["The learned potential PET-MAD, first guess at the structure, which DFT may not use (5 atoms): 11 s on 4 vCPUs (AMD EPYC).", "Our DFT code, r²SCAN single point, 4 runs (5 atoms): from 5 s (147 k-points, light settings) to 6 s (147 k-points, spin-polarised, light settings) on 4 vCPUs (AMD EPYC), summing to 22 s.", "Our DFT code, r²SCAN relaxation, 2 runs (5 atoms): 10 s (243 k-points, 6 steps) and 14 s (512 k-points, 5 steps) on 4 vCPUs (AMD EPYC).", "Our DFT code, r²SCAN single point with band energies, 3 runs (5 atoms, 256 k-points): from 6 s (bands at 20 k-points) to 12 s (bands at 153 k-points) on 4 vCPUs (AMD EPYC), summing to 24 s.", "Our DFT code, r²SCAN+SOC single point with band energies (5 atoms, 147 k-points, bands at 10 k-points): 9 s on 4 vCPUs (AMD EPYC).", "Together these used 6.0 vCPU-minutes."]}}